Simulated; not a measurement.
{"formula": "C17H10N4O5", "space_group": "C2/c", "property": "refractive index and optical absorption", "method": {"name": "r²SCAN+rVV10 by independent particles, moved to HSE06's gap, without excitons, local fields, phonons or spin–orbit coupling", "program": "dft", "known_error": "In our tests on three crystals of molecules or rare-gas atoms the refractive index was 6 to 9% too high, partly because their relaxed cells are denser than the measured ones."}, "notes": ["Local fields, which are strong in a molecule or a molecular ion, would lower the index most along its bonds, and can halve the birefringence, though they hardly changed a carbonate's.", "The onsets rest on HSE06's gap, which is too narrow in such crystals, and leave out excitons, which lower a real edge and so take back much of that error, or reverse it. In our two tests, that gap lay 0.3 and 0.4 eV above the measured edge of absorption.", "Coordinates of k are in the reciprocal axes of the conventional cell.", "The remaining notes are on the crystal's structure and ground state.", "In a crystal of molecules, the gap in r²SCAN+rVV10 was typically 35 to 45% narrower than by G₀W₀ in our tests."], "structure": {"cell": {"a": 11.142, "b": 10.438, "c": 11.868, "beta": 109.57}, "sites": [["C", "4e", 0, 0.095, 0.25], ["C", "8f", 0.0444, 0.0938, 0.8909], ["C", "8f", 0.0786, 0.0255, 0.3595], ["C", "8f", 0.0836, 0.2735, 0.0357], ["C", "8f", 0.1156, 0.1479, 1.0006], ["C", "8f", 0.1848, 0.0905, 0.4378], ["C", "8f", 0.2133, 0.36, 0.8073], ["C", "8f", 0.2199, 0.081, 0.0794], ["C", "8f", 0.2448, 0.4615, 0.4537], ["H", "8f", 0.0391, 0.1443, 0.6659], ["H", "8f", 0.079, 0.3794, 0.6526], ["H", "8f", 0.1457, 0.4055, 0.1694], ["H", "8f", 0.1619, 0.4123, 0.395], ["H", "8f", 0.2106, 0.1824, 0.4101], ["O", "4e", 0, 0.2123, 0.25], ["O", "8f", 0.0093, 0.3399, 0.5223], ["O", "8f", 0.1223, 0.4283, 0.729], ["N", "8f", 0.1653, 0.3184, 0.1405], ["N", "8f", 0.2381, 0.2453, 0.7785]], "relaxed_in": "r²SCAN+rVV10", "starting_structure": "a measured one from the Crystallography Open Database"}, "values": {"refractive_index_at_long_wavelengths": 1.97, "electronic_permittivity": 3.87, "refractive_index_at_589_nm": 2.09, "refractive_index_at_589_nm_by_polarisation": {"at 22° from a": 1.7, "at 42° from c": 2.26, "along b": 2.27}, "birefringence_at_long_wavelengths": 0.479, "birefringence_at_589_nm": 0.574, "abbe_number": 7.3, "onset_of_direct_absorption_at_1_per_μm_eV": 2.88, "onset_above_band_gap_eV": 0.02, "onset_of_direct_absorption_at_10_per_μm_eV": 2.93, "direct_absorption_at_589_nm_per_μm": 0, "efficiency_of_an_ideal_solar_cell_0.5_μm_thick_by_direct_absorption_percent": 5.5}, "ground_state": {"method": "r²SCAN+rVV10", "program": "dft", "energy_above_hull_meV_per_atom": 240, "magnetic_order": "none"}, "notes_on_the_results": {"notes": ["Every transition is moved up by 0.79 eV, which makes the least direct gap 2.88 eV, as in HSE06. That is also its band gap, to within 0.02 eV.", "The transition across r²SCAN+rVV10's least direct gap, at the zone-boundary point k = (1, 0, 0), is forbidden or nearly so: its Kane energy 2|p|²/m is under 0.01 eV. The first transition at that point whose mean Kane energy is 1 eV or more lies 1.18 eV higher. But absorption is strong just above that gap, so the transition across the least direct gap doesn't describe the edge.", "Some polarisation reaches 1 per μm at 2.88 eV, and at 3.03 eV all of them do, a spread of 0.15 eV. The first polarisation lies along b and the last at 3° from a, 90° apart.", "Up to 10 eV, the mean ε₂, smoothed by 0.1 eV, has 5 peaks, of which the lowest in energy and the most prominent are 2.9 at 3.2 eV, 3.5 at 4.8 eV, 5.0 at 5.6 eV and 2.4 at 7.8 eV.", "Sunlight (AM1.5G) offers 2.7 mA/cm² above the band gap of 2.86 eV, of which a film 500 nm thick on a mirror, with no reflection at its front, absorbs 2.3. With only the radiative loss of a perfect absorber with that gap, a film's efficiency would be 5.5%.", "The remaining notes are on the crystal's structure and ground state.", "Its volume ends 6% smaller than in the measured structure from which it began. The calculation leaves out thermal and zero-point expansion."]}, "run_times": {"this_property": ["HSE06 single point with band energies (72 atoms, 18 k-points, bands at 5 k-points): 52 s on 32 vCPUs (Intel Xeon).", "r²SCAN+rVV10 single point with independent-particle optics (72 atoms, 30 k-points, 292 bands, k·p interpolation between the k-points): 75 s on 16 vCPUs (Intel Xeon).", "r²SCAN+rVV10 single point with independent-particle optics (72 atoms, 30 k-points, 1 k-point for the optics, 91 empty bands): 69 s on 16 vCPUs (Intel Xeon).", "Together these used 66 vCPU-minutes."]}}